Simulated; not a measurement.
{"formula": "Co3Sb5As", "space_group": "P2/m", "property": "Bader charges", "method": {"name": "r²SCAN, with Bader's analysis of the density", "program": "our DFT code", "known_error": "In our tests on over 100 crystals, our DFT code's and VASP's mean charges of an element differed by 0.01 e in the median, and by about 0.3 e at most, in perchlorates, where our DFT code's match a calculation with all the electrons."}, "notes": ["Sites are numbered by element in the order of the structure's list, and are given only where an element's atoms differ by 0.05 e or more.", "A Bader charge is not an oxidation state: in a salt it's usually smaller, and in an alloy it also counts how the atoms share the space.", "Our own script averages the atoms' charges, and gives any maximum of the density on a bond between two like atoms of a non-metal or metalloid to those atoms.", "Electrons between the atoms, as in an electride, count as an atom's unless the density has a maximum there.", "The values leave out spin–orbit coupling.", "The remaining notes are on the crystal's structure and ground state.", "r²SCAN puts the magnetic metals Cr, Fe and Co too low in energy beside many of their compounds, so one that has been made can seem unstable, most of all where that element is among its competing phases."], "structure": {"cell": {"a": 6.304, "b": 3.357, "c": 16.445, "beta": 90.64}, "sites": [["Co", "1a", 0, 0, 0], ["Co", "1h", 0.5, 0.5, 0.5], ["Co", "2m", 0.0101, 0, 0.6756], ["Co", "2n", 0.4874, 0.5, 0.831], ["Sb", "2m", 0.3549, 0, 0.933], ["Sb", "2m", 0.3572, 0, 0.265], ["Sb", "2m", 0.3582, 0, 0.6012], ["Sb", "2n", 0.1362, 0.5, 0.1045], ["Sb", "2n", 0.1386, 0.5, 0.4306], ["As", "2n", 0.1402, 0.5, 0.7669]], "relaxed_in": "r²SCAN", "starting_structure": "a calculated one from the Alexandria database"}, "values": {"mean_charges_e": {"Co": -0.14, "Sb": 0.14, "As": -0.25}, "charges_of_unlike_sites_e": {"Co1": -0.24, "Co2": -0.22, "Co3": -0.05, "Co4": -0.15, "Sb1": 0.13, "Sb2": 0.14, "Sb3": 0.13, "Sb4": 0.2, "Sb5": 0.08}, "mean_basin_volumes_Å3": {"Co": 12.9, "Sb": 23.0, "As": 20.3}}, "ground_state": {"method": "r²SCAN", "program": "our DFT code", "energy_above_hull_meV_per_atom": 67, "magnetic_order": "none"}, "run_times": {"this_property": ["Our DFT code, r²SCAN single point with Bader charges (18 atoms, 256 k-points): 70 s on 16 vCPUs (Intel Xeon)."]}}